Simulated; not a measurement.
{"formula": "IrI3", "space_group": "R-3", "property": "electric field gradients and quadrupole couplings", "method": {"name": "r²SCAN+rVV10", "program": "dft", "known_error": "These runs use's own PAW data, which differ from the ground state's."}, "notes": ["The gradients are for atoms at rest. Vzz is the tensor's principal value of largest size. A coupling is the size of eQVzz/h, for the isotope's tabulated quadrupole moment Q (Stone, IAEA, INDC(NDS)-0833, 2021).", "Spin–orbit coupling is left out, which can move the gradients at and beside Ir and I. In our tests it moved some heavy elements' by next to nothing, and Bi's in Bi₂Se₃ by over half.", "The remaining notes are on the crystal's structure and ground state.", "In our tests on compounds of Rh, Ir, Pd, Pt or Au with oxygen or a halogen, the gap in r²SCAN+rVV10 was typically 30 to 50% narrower than HSE06's, which may itself be too wide."], "values": {"sites": {"Ir": {"Vzz_1e21_V_per_m2": 3.9, "asymmetry": 0.0, "Vzz_axis": "along c", "isotope": "191Ir", "quadrupole_coupling_size_MHz": 76.9, "highest_NQR_line_MHz": 38.4}, "I": {"Vzz_1e21_V_per_m2": -66.7, "asymmetry": 0.32, "isotope": "127I", "quadrupole_coupling_size_MHz": 1110, "highest_NQR_line_MHz": 327}}}, "structure": {"cell": {"a": 6.827, "c": 19.474}, "sites": [["Ir", "6c", 0, 0, 0.166], ["I", "18f", 0.0023, 0.353, 0.4232]], "relaxed_in": "r²SCAN+rVV10", "starting_structure": "a calculated one from the Alexandria database"}, "ground_state": {"method": "r²SCAN+rVV10", "program": "dft", "energy_above_hull_meV_per_atom": 0, "magnetic_order": "none"}, "notes_on_the_results": {"notes": ["By Löwdin's projections in the DFT code, Ir's d orbitals hold 8.03 electrons, and dxy + dx²−y² − (dxz + dyz)/2 − dz² is +0.01, with z along the axis of Vzz. These counts move charge from anions to cations, so they compare only between sites with like neighbours, and to about 0.03 electron. A positive imbalance makes Vzz more positive, but uneven p orbitals, which aren't counted, often outweigh it.", "The gradient at Ir is less sure than the known error says."]}, "run_times": {"this_property": ["r²SCAN+rVV10 single point with electric field gradients (8 atoms, 196 k-points): 34 s on 4 vCPUs (Intel Xeon).", "r²SCAN+rVV10 single point (8 atoms, 196 k-points): 40 s on 4 vCPUs (Intel Xeon).", "Together these used 4.9 vCPU-minutes."]}}